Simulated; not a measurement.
{"formula": "MoSe2", "space_group": "P-6m2", "property": "relaxed structure and formation energy", "method": {"name": "r²SCAN+rVV10", "program": "dft", "known_error": "On layered crystals in our tests, it missed measured formation enthalpies by 0.08 eV per atom and volumes by 1.9% on average. Its competing phases and elements may have used one too. Put on one zero, their energies agreed within 0.13 meV per atom in nine of ten, but about one magnetic run in fifty ended in another state."}, "notes": ["A learned potential took the relaxation's first steps, and DFT finished it. No distortion of lower symmetry was looked for, except any that an order of spins or orbitals brings, so the crystal may be unstable against one.", "The hull is built from a list of measured and predicted phases of these elements, in the same method. Most of those were relaxed by a learned potential and then loosely by DFT, which in a few left the potential's cell as it was.", "In our tests the cohesive energies of 22 transition metals missed by 0.4 eV per atom on average, and a compound carries its elements' errors in proportion.", "A label such as Mo1 counts that element's sites, in the structure's order.", "The formation energy is relative to bcc Mo and trigonal Se."], "caution": "Some of these results are doubtful; see the notes after them.", "values": {"formation_energy_eV_per_atom": -0.746, "energy_above_hull_meV_per_atom": 8, "cohesive_energy_eV_per_atom": 4.55, "band_gap_eV": 1.07, "gap_is_direct": false, "least_direct_gap_eV": 1.51, "density_g_per_cm3": 6.61, "volume_Å3_per_atom": 21.28, "magnetic_order": "none", "dimensions_of_bonding": 2, "is_polar": false, "nearest_neighbours_Å": {"Mo–Se": 2.53}, "neighbours": {"Mo1": "6 Se at 2.53 Å and 6 Mo at 3.30 Å [MoSe₆ trigonal prism]", "Mo2": "6 Se at 2.53 Å and 6 Mo at 3.30 Å [MoSe₆ trigonal prism]", "Se1": "3 Mo at 2.53 Å", "Se2": "3 Mo at 2.53 Å", "Se3": "3 Mo at 2.53 Å"}, "lowest_mixture_of_other_formulas": [{"formula": "Mo5Se8", "space_group": "C2/m", "share_of_atoms": 0.867, "formation_energy_eV_per_atom": -0.593, "structure_is_by_analogy": true}, {"formula": "Se", "share_of_atoms": 0.133}], "energy_above_that_mixture_meV_per_atom": -232}, "measured": ["Measured on MoSe2 (2H, P63/mmc): band gap 1.1 eV (indirect, bulk).", "Measured on MoSe2 (2H, P63/mmc): band gap 1.09 eV.", "Measured on MoSe2 (P63/mmc): band gap 1.09 eV (indirect).", "Measured on MoSe2 (P63/mmc): cohesive energy 4.55 eV per atom (heats of formation).", "Measured on MoSe2 (P63/mmc): density 6.9 g/cm³.", "Measured on MoSe2 (2H, P63/mmc): density 6.9 g/cm³.", "Measured on MoSe2 (P63/mmc): formation enthalpy -234.2 kJ/mol, or -0.8091 eV/atom (powder, 298.15 K, fluorine-combustion calorimetry).", "Measured on MoSe2 (P63/mmc): formation enthalpy -234.4 kJ/mol, or -0.8098 eV/atom (298 K, fluorine combustion calorimetry).", "Measured on MoSe2 (P63/mmc): formation enthalpy -234.4 kJ/mol (298 K, fluorine combustion calorimetry).", "Measured on MoSe2 (P63/mmc): smallest direct gap 1.42 eV (bulk).", "Measured on MoSe2 (P63/mmc): smallest direct gap 1.55 eV (single crystal, 300 K, A exciton transition energy, exciton binding not added, piezoreflectance).", "Measured on MoSe2 (2H, P63/mmc): smallest direct gap 1.69 eV (single crystal, 77 K, A exciton series limit, E perpendicular to c, exciton absorption series)."], "structure": {"cell": {"a": 3.304, "c": 20.25}, "sites": [["Mo", "1a", 0, 0, 0], ["Mo", "2h", "1/3", "2/3", 0.3233], ["Se", "2g", 0, 0, 0.2414], ["Se", "2g", 0, 0, 0.4051], ["Se", "2h", "1/3", "2/3", 0.0819]], "relaxed_in": "r²SCAN+rVV10", "before_relaxation": {"source": "a calculated one from the Alexandria database", "space_group": "P-6m2", "cell": {"a": 3.323, "c": 21.92}, "sites": [["Mo", "1a", 0, 0, 0], ["Mo", "2h", "1/3", "2/3", 0.3239], ["Se", "2g", 0, 0, 0.2476], ["Se", "2g", 0, 0, 0.4002], ["Se", "2h", "1/3", "2/3", 0.0763]]}}, "notes_on_the_results": {"notes": ["In a separate calculation of its elastic constants at 0 K, a strain lowered the structure's energy, so it came out mechanically unstable. These values are for it undistorted.", "Through its 6 Se, each Mo shares edges with 6 Mo.", "The strongest bonds, judged by their lengths, form layers, and the shortest contact between those is Se–Se at 3.75 Å.", "The crystal lies 8 meV per atom above another structure of this formula, one from the Materials Project in space group R3m. That structure has a formation energy of −0.754 eV per atom and 20.7 Å³ per atom, and is listed with 3 atoms in its primitive cell. On its own mesh of k-points, that structure's gap is 1.1 eV in r²SCAN+rVV10.", "Another structure of this formula, one from the Materials Project in space group P6_3/mmc, lies 2 meV per atom below the crystal, which counts as a tie, and its volume is about 2% smaller.", "No moments survive from a start with parallel spins.", "The band gap is indirect, from A to a point near k = (0.18, 0.18, 0). The least direct gap lies at H. Here k is in the reciprocal axes of the conventional cell.", "At its size, the gap in r²SCAN+rVV10 is typically 20 to 40% too narrow, by our tests, and can be under half the real one."]}, "run_times": {"relaxation_and_ground_state": ["The learned potential PET-MAD, first guess at the structure, which DFT may not use (9 atoms): 12 s on 4 vCPUs (AMD EPYC).", "r²SCAN+rVV10 single point (9 atoms, 98 k-points, spin-polarised): 18 s on 4 vCPUs (AMD EPYC).", "r²SCAN+rVV10 relaxation, 2 runs (9 atoms, 98 k-points): 14 s (2 steps) and 24 s (7 steps) on 4 vCPUs (AMD EPYC).", "r²SCAN+rVV10 relaxation (9 atoms, 242 k-points, 2 steps): 7 s on 16 vCPUs (AMD EPYC).", "r²SCAN+rVV10 single point with band energies, 2 runs (9 atoms, 98 k-points): 7 s (bands at 18 k-points) and 18 s (bands at 47 k-points) on 4 vCPUs (AMD EPYC).", "Together these used 8.1 vCPU-minutes."]}}